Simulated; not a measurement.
{"material": "amorphous Sr₀.₇La₀.₃O₀.₇N₀.₃ on monolayer WS₂", "family": "amorphous insulators on monolayer channels", "design": {"channel": "WS2", "host": "Sr", "guest": "La", "share": 0.3, "nitrogen": 0.3}, "what": "one periodic stack of amorphous Sr₀.₇La₀.₃O₀.₇N₀.₃ and monolayer WS₂, with two interfaces", "formula": "La16Sr38W12H8N18O39S24", "method": "A stack is periodic, with one perfect trigonal prismatic sheet of 12 formula units between the two faces of a film of the insulator. The film was melted and quenched alone by the learned potential PET-MAD, with every mass set to 25 u, and four hydrogens on each face, which extra anions balance (two H₂O in an oxide). Restraints kept it within 21 Å, the anions apart, and each hydrogen on an anion near its face. That potential, with D3's dispersion, laid the sheet on the film and set the stack's height. Then r²SCAN+rVV10 relaxed its atoms for up to about eight steps at Γ, and r²SCAN at one other k-point lined up the sheet and the film's middle by the potentials at their atoms. The insulator's edges are medians over 6 cells of the glass alone, which PET-MAD quenched and r²SCAN relaxed. They are from PBE0 with 1/ε∞ of exact exchange, in one snapshot of PET-MAD's zero-point and 300 K vibrations. The sheet is cut from the 2H crystal, as r²SCAN+rVV10 relaxes that. Its edges are the free sheet's in HSE06, each moved as spin–orbit coupling moves r²SCAN's. The code is our DFT code, but for the crystal, the spin–orbit shifts and the glass's ε∞, which are VASP's.", "check_against_measurements": {"summary": "This method failed its check, against 20 barriers for holes by photoemission on MoS₂ and WS₂ of one or more layers. A change of insulator was 1.31 eV off (root mean square), where 0.5 was allowed and predicting no change gives 1.28. The values were 1.0 eV off, and the worst, one each of TiO₂ and ZnO, 2.5 eV. Three changes of channel on silica were 0.95 eV off, against 0.57. Six conduction edges by internal photoemission were from 0.4 eV too low to 1.4 eV too high. These figures are from before hydrogen was tethered to the anions in the melt. The channel's gap, which the barrier for electrons subtracts, is unchecked, as are the density, the permittivity and the bonds.", "properties": {}}, "caveats": ["The barriers rest on the dipoles of the film's faces, which the potential and the assumed amount of hydrogen set, and the standard errors leave that out. The potential feels no long-range field, and nothing keeps a film unpolarised. So a stack's barriers are for the film's middle, between faces whose own can differ by 2 eV. An insulator that is grown on a sheet may meet it quite differently, and its screening of the sheet's gap isn't included.", "A stack has a gap if r²SCAN gives it over 0.3 eV at its one k-point. The others are averaged in, and the mean is unsound if they are the majority.", "By our own rule, a cell is partly crystallised if its cations' strongest Bragg peak is over half a perfect crystal's. Glassy ones have 0.15 to 0.4 of it, and some lie between.", "The hybrid's gaps of these glasses can miss those of real films by about 2 eV either way. Silica's is 9.9 eV against a measured 8.9 (Afanas'ev and Stesmans, 2000).", "The quick quench leaves defects in some films, such as molecules of water, or silicon with under four anions."], "caution": "Some of these results are doubtful; see the notes after them.", "this_stack": {"electron_barrier_ev": null, "hole_barrier_ev": null, "r2scan_gap_at_one_k_point_ev": 0.032}, "mean_of_all_stacks": {"electron_barrier_ev": null, "hole_barrier_ev": null, "percent_with_a_gap": 0.0}, "partly_crystallised": false, "strongest_bragg_peak_of_the_cations": 0.321, "closest_pair_across_without_hydrogen": {"atoms": "S–O", "angstrom": 2.92}, "hydrogens_on_no_anion": 0, "oxygens_with_two_or_more_hydrogens": 0, "quench_ps": 14.7, "structure_from_learned_potential": {"lattice_angstrom": [[10.97, 0.0, 0.0], [-5.485, 9.5, 0.0], [0.0, 0.0, 28.237]], "sites_fractional": [["W", 0.1699, 0.6616, 0.0538], ["S", 0.8371, 0.331, 0.9986], ["S", 0.8353, 0.3278, 0.1087], ["W", 0.3375, 0.9963, 0.053], ["S", 0.0017, 0.6598, 0.9997], ["S", 0.0035, 0.6655, 0.1085], ["W", 0.1686, 0.1639, 0.0517], ["S", 0.8356, 0.8289, 0.9959], ["S", 0.8361, 0.8312, 0.1082], ["W", 0.3351, 0.4957, 0.0532], ["S", 0.0022, 0.1635, 0.9958], ["S", 0.0018, 0.1602, 0.1073], ["W", 0.5015, 0.8283, 0.0522], ["S", 0.1687, 0.4963, 0.9976], ["S", 0.1691, 0.4949, 0.1091], ["W", 0.502, 0.328, 0.053], ["S", 0.1691, 0.9964, 0.9974], ["S", 0.1694, 0.9963, 0.1061], ["W", 0.6697, 0.6638, 0.0526], ["S", 0.337, 0.3307, 0.9975], ["S", 0.3347, 0.3278, 0.1083], ["W", 0.836, 0.9958, 0.0515], ["S", 0.5017, 0.6617, 0.9973], ["S", 0.5028, 0.6632, 0.1081], ["W", 0.6679, 0.1628, 0.0527], ["S", 0.3339, 0.8279, 0.9973], ["S", 0.3369, 0.83, 0.1084], ["W", 0.8349, 0.4953, 0.0542], ["S", 0.5024, 0.1622, 0.9971], ["S", 0.5018, 0.1618, 0.1086], ["W", 0.0003, 0.8288, 0.0522], ["S", 0.6704, 0.4956, 0.9976], ["S", 0.6668, 0.4963, 0.1084], ["W", 0.0036, 0.3291, 0.053], ["S", 0.6681, 0.9969, 0.9967], ["S", 0.6681, 0.9946, 0.1067], ["O", 0.8145, 0.3426, 0.2392], ["La", 0.8035, 0.55, 0.6669], ["Sr", 0.1602, 0.581, 0.703], ["Sr", 0.0147, 0.9525, 0.5474], ["Sr", 0.1273, 0.9013, 0.4501], ["O", 0.2544, 0.7915, 0.6521], ["O", 0.6575, 0.4249, 0.7451], ["Sr", 0.4956, 0.8158, 0.6907], ["N", 0.358, 0.5741, 0.2267], ["O", 0.8288, 0.9712, 0.838], ["N", 0.2659, 0.4679, 0.4188], ["La", 0.9963, 0.3253, 0.3854], ["O", 0.3601, 0.7544, 0.7623], ["Sr", 0.1089, 0.5847, 0.5912], ["O", 0.8668, 0.3897, 0.4377], ["N", 0.0166, 0.48, 0.8254], ["O", 0.1477, 0.3856, 0.5366], ["La", 0.4566, 0.1637, 0.2575], ["Sr", 0.8919, 0.62, 0.4082], ["O", 0.0093, 0.1779, 0.4506], ["O", 0.6524, 0.4967, 0.3847], ["O", 0.4319, 0.9848, 0.8378], ["N", 0.5173, 0.4574, 0.523], ["La", 0.931, 0.233, 0.8382], ["O", 0.8933, 0.4534, 0.5494], ["Sr", 0.6021, 0.2931, 0.4271], ["N", 0.3328, 0.7387, 0.5348], ["O", 0.8682, 0.0549, 0.5686], ["Sr", 0.5949, 0.9671, 0.3384], ["O", 0.2303, 0.105, 0.5934], ["Sr", 0.0968, 0.2366, 0.6061], ["Sr", 0.7572, 0.2459, 0.6048], ["Sr", 0.5048, 0.507, 0.9017], ["O", 0.0548, 0.2188, 0.7737], ["Sr", 0.0162, 0.0945, 0.3075], ["O", 0.0719, 0.7851, 0.9064], ["O", 0.6363, 0.0634, 0.6689], ["O", 0.6836, 0.8209, 0.7399], ["La", 0.9052, 0.8314, 0.8772], ["Sr", 0.6016, 0.25, 0.8274], ["Sr", 0.0714, 0.4152, 0.2446], ["O", 0.622, 0.8753, 0.4457], ["O", 0.5095, 0.6954, 0.337], ["Sr", 0.8615, 0.1962, 0.7148], ["O", 0.5902, 0.1158, 0.5371], ["O", 0.5566, 0.1729, 0.3471], ["N", 0.7732, 0.6002, 0.8455], ["O", 0.9876, 0.562, 0.3367], ["La", 0.5914, 0.9059, 0.8111], ["N", 0.3155, 0.9948, 0.2064], ["Sr", 0.7919, 0.8933, 0.6422], ["O", 0.0044, 0.0767, 0.6792], ["La", 0.108, 0.0253, 0.2094], ["La", 0.448, 0.2292, 0.5492], ["N", 0.9316, 0.8226, 0.2457], ["Sr", 0.1673, 0.5781, 0.4768], ["O", 0.3765, 0.4388, 0.7742], ["La", 0.776, 0.5791, 0.5395], ["Sr", 0.8802, 0.246, 0.5051], ["O", 0.5229, 0.6804, 0.8445], ["La", 0.2847, 0.9775, 0.8955], ["O", 0.1007, 0.6518, 0.2232], ["Sr", 0.8324, 0.5538, 0.2067], ["La", 0.8925, 0.5522, 0.78], ["N", 0.0297, 0.8913, 0.3695], ["Sr", 0.4418, 0.9271, 0.4716], ["Sr", 0.9317, 0.5303, 0.9013], ["O", 0.5639, 0.7775, 0.6095], ["Sr", 0.2742, 0.56, 0.8191], ["O", 0.0025, 0.1643, 0.2264], ["O", 0.8441, 0.1032, 0.357], ["O", 0.1343, 0.3691, 0.3194], ["O", 0.6076, 0.9359, 0.2514], ["O", 0.7289, 0.1519, 0.7873], ["N", 0.2051, 0.3648, 0.8859], ["O", 0.2923, 0.0887, 0.7226], ["La", 0.128, 0.9126, 0.6612], ["Sr", 0.2513, 0.2269, 0.8225], ["Sr", 0.736, 0.4027, 0.3143], ["Sr", 0.4471, 0.9157, 0.594], ["Sr", 0.2386, 0.2851, 0.71], ["Sr", 0.6663, 0.8456, 0.5264], ["Sr", 0.5371, 0.2077, 0.6973], ["O", 0.7614, 0.2674, 0.8901], ["N", 0.9949, 0.7515, 0.7277], ["La", 0.2492, 0.3076, 0.4722], ["N", 0.5921, 0.4631, 0.2564], ["Sr", 0.3073, 0.05, 0.3643], ["N", 0.9107, 0.7517, 0.6096], ["Sr", 0.5405, 0.6272, 0.4171], ["La", 0.3725, 0.8235, 0.2294], ["N", 0.4144, 0.2428, 0.8834], ["Sr", 0.2406, 0.8919, 0.7749], ["Sr", 0.392, 0.5546, 0.5772], ["O", 0.2347, 0.7755, 0.4224], ["O", 0.328, 0.8692, 0.3069], ["O", 0.6089, 0.3425, 0.6232], ["Sr", 0.2647, 0.6506, 0.355], ["Sr", 0.3759, 0.4207, 0.316], ["Sr", 0.6573, 0.7333, 0.266], ["O", 0.1217, 0.9732, 0.8338], ["O", 0.2381, 0.4559, 0.651], ["N", 0.3454, 0.1383, 0.4632], ["La", 0.6064, 0.5984, 0.7796], ["N", 0.265, 0.1484, 0.2885], ["Sr", 0.7785, 0.128, 0.2062], ["Sr", 0.8602, 0.9513, 0.4168], ["N", 0.9167, 0.428, 0.6726], ["N", 0.8736, 0.7696, 0.4874], ["La", 0.0673, 0.7881, 0.3028], ["Sr", 0.9469, 0.9556, 0.7606], ["H", 0.5441, 0.443, 0.2236], ["H", 0.1124, 0.7252, 0.2014], ["H", 0.4156, 0.5239, 0.2265], ["H", 0.325, 0.5568, 0.192], ["H", 0.4766, 0.2523, 0.9121], ["H", 0.1639, 0.4123, 0.9064], ["H", 0.2164, 0.3016, 0.9101], ["H", 0.7196, 0.2152, 0.9186]]}, "structure_after_r2scan": {"lattice_angstrom": [[10.97, 0.0, 0.0], [-5.485, 9.5, 0.0], [0.0, 0.0, 28.237]], "sites_fractional": [["W", 0.1573, 0.6635, 0.0543], ["S", 0.818, 0.3311, 0.0005], ["S", 0.8171, 0.3274, 0.1106], ["W", 0.331, 0.9996, 0.0536], ["S", 0.9851, 0.6624, 0.001], ["S", 0.9892, 0.6687, 0.1095], ["W", 0.1526, 0.1646, 0.0534], ["S", 0.8157, 0.8302, 0.9952], ["S", 0.8161, 0.8324, 0.1108], ["W", 0.3181, 0.5011, 0.0539], ["S", 0.9859, 0.1653, 0.9981], ["S", 0.9842, 0.1614, 0.1085], ["W", 0.4829, 0.8287, 0.0529], ["S", 0.1505, 0.4967, 0.9977], ["S", 0.1525, 0.4968, 0.1108], ["W", 0.4848, 0.3262, 0.0545], ["S", 0.1531, 0.9956, 0.9992], ["S", 0.1547, 0.9939, 0.1063], ["W", 0.6547, 0.6694, 0.0536], ["S", 0.321, 0.3328, 0.999], ["S", 0.3184, 0.3314, 0.1095], ["W", 0.8177, 0.9937, 0.0526], ["S", 0.4856, 0.6636, 0.9973], ["S", 0.4866, 0.666, 0.1092], ["W", 0.6443, 0.1621, 0.0544], ["S", 0.3187, 0.8283, 0.997], ["S", 0.3214, 0.8309, 0.1103], ["W", 0.8184, 0.4967, 0.0558], ["S", 0.4877, 0.1667, 0.9964], ["S", 0.4831, 0.1625, 0.1123], ["W", 0.9745, 0.8288, 0.0534], ["S", 0.6529, 0.4961, 0.9996], ["S", 0.6491, 0.4977, 0.11], ["W", 0.9871, 0.3319, 0.0545], ["S", 0.6515, 0.9984, 0.9976], ["S", 0.651, 0.9945, 0.1086], ["O", 0.8142, 0.3248, 0.2412], ["La", 0.8125, 0.5648, 0.6673], ["Sr", 0.1684, 0.5869, 0.7045], ["Sr", 0.0398, 0.9503, 0.5466], ["Sr", 0.1191, 0.8876, 0.4466], ["O", 0.2714, 0.8044, 0.6543], ["O", 0.6593, 0.4246, 0.7491], ["Sr", 0.5061, 0.8223, 0.6904], ["N", 0.3656, 0.5658, 0.2273], ["O", 0.8422, 0.9838, 0.8376], ["N", 0.269, 0.4709, 0.4205], ["La", 0.9862, 0.3199, 0.3834], ["O", 0.3774, 0.7717, 0.7627], ["Sr", 0.1107, 0.6099, 0.595], ["O", 0.8499, 0.3776, 0.4361], ["N", 0.0307, 0.495, 0.8226], ["O", 0.1599, 0.3791, 0.5306], ["La", 0.4575, 0.1567, 0.2536], ["Sr", 0.8697, 0.6039, 0.4071], ["O", 0.005, 0.179, 0.4456], ["O", 0.6254, 0.4718, 0.3839], ["O", 0.4445, 0.9973, 0.8404], ["N", 0.5238, 0.4585, 0.5188], ["La", 0.9482, 0.2437, 0.836], ["O", 0.9113, 0.4543, 0.5462], ["Sr", 0.5873, 0.2762, 0.4296], ["N", 0.3196, 0.7377, 0.537], ["O", 0.8833, 0.049, 0.5651], ["Sr", 0.592, 0.9538, 0.3366], ["O", 0.2375, 0.1182, 0.5973], ["Sr", 0.0991, 0.2409, 0.6035], ["Sr", 0.7683, 0.2616, 0.6052], ["Sr", 0.5317, 0.5258, 0.899], ["O", 0.0683, 0.2295, 0.7714], ["Sr", 0.0286, 0.0955, 0.3107], ["O", 0.087, 0.7971, 0.909], ["O", 0.6432, 0.071, 0.6657], ["O", 0.696, 0.8329, 0.7386], ["La", 0.9187, 0.8456, 0.8775], ["Sr", 0.619, 0.263, 0.8277], ["Sr", 0.077, 0.404, 0.2465], ["O", 0.6257, 0.8724, 0.4498], ["O", 0.5125, 0.6846, 0.3399], ["Sr", 0.87, 0.2032, 0.7131], ["O", 0.5971, 0.1284, 0.5362], ["O", 0.5478, 0.156, 0.3471], ["N", 0.7877, 0.6136, 0.8477], ["O", 0.9777, 0.542, 0.3389], ["La", 0.6036, 0.9181, 0.8113], ["N", 0.3169, 0.9837, 0.2001], ["Sr", 0.8058, 0.8982, 0.6406], ["O", 0.0099, 0.0881, 0.6776], ["La", 0.1027, 0.0094, 0.2101], ["La", 0.4541, 0.2377, 0.553], ["N", 0.9224, 0.7923, 0.2412], ["Sr", 0.1557, 0.5683, 0.4796], ["O", 0.3853, 0.4582, 0.769], ["La", 0.7838, 0.5732, 0.5376], ["Sr", 0.8739, 0.2344, 0.5034], ["O", 0.5362, 0.6901, 0.8429], ["La", 0.2968, 0.9959, 0.8969], ["O", 0.0947, 0.6325, 0.2221], ["Sr", 0.8237, 0.5291, 0.2059], ["La", 0.8998, 0.5597, 0.7789], ["N", 0.0172, 0.8737, 0.3674], ["Sr", 0.4415, 0.9184, 0.4744], ["Sr", 0.9496, 0.5442, 0.8991], ["O", 0.5747, 0.7815, 0.6071], ["Sr", 0.2883, 0.5735, 0.8185], ["O", 0.0037, 0.1524, 0.229], ["O", 0.8393, 0.0982, 0.3537], ["O", 0.149, 0.3652, 0.3217], ["O", 0.6002, 0.9191, 0.2506], ["O", 0.742, 0.1623, 0.7861], ["N", 0.2196, 0.3744, 0.8827], ["O", 0.301, 0.1025, 0.7264], ["La", 0.1448, 0.9252, 0.6636], ["Sr", 0.2717, 0.2394, 0.8171], ["Sr", 0.7298, 0.38, 0.315], ["Sr", 0.4648, 0.9249, 0.5941], ["Sr", 0.2463, 0.2956, 0.7064], ["Sr", 0.6919, 0.8379, 0.5266], ["Sr", 0.5471, 0.2168, 0.6985], ["O", 0.7831, 0.2807, 0.89], ["N", 0.0047, 0.7655, 0.7283], ["La", 0.2483, 0.3009, 0.4689], ["N", 0.5876, 0.4397, 0.258], ["Sr", 0.3033, 0.0145, 0.3598], ["N", 0.9311, 0.7533, 0.6085], ["Sr", 0.5423, 0.6235, 0.4235], ["La", 0.367, 0.8035, 0.227], ["N", 0.4308, 0.2629, 0.8815], ["Sr", 0.2518, 0.9005, 0.7772], ["Sr", 0.3908, 0.5603, 0.574], ["O", 0.2472, 0.7801, 0.42], ["O", 0.3189, 0.8447, 0.3031], ["O", 0.6173, 0.3523, 0.6226], ["Sr", 0.2665, 0.6388, 0.3556], ["Sr", 0.3969, 0.4146, 0.3261], ["Sr", 0.652, 0.7178, 0.2659], ["O", 0.1386, 0.989, 0.8363], ["O", 0.2404, 0.4667, 0.6478], ["N", 0.3256, 0.1236, 0.4678], ["La", 0.6161, 0.6092, 0.7777], ["N", 0.2557, 0.115, 0.2838], ["Sr", 0.7796, 0.1118, 0.2088], ["Sr", 0.8565, 0.9494, 0.4151], ["N", 0.9205, 0.4396, 0.673], ["N", 0.874, 0.7632, 0.4855], ["La", 0.0531, 0.764, 0.3015], ["Sr", 0.9573, 0.9666, 0.7596], ["H", 0.5361, 0.4384, 0.2272], ["H", 0.1, 0.709, 0.2032], ["H", 0.3877, 0.4866, 0.2324], ["H", 0.3538, 0.5599, 0.1911], ["H", 0.4965, 0.2704, 0.909], ["H", 0.1783, 0.4177, 0.905], ["H", 0.241, 0.3136, 0.9048], ["H", 0.7394, 0.2242, 0.9177]]}, "definitions": "The barrier for holes is the channel's valence edge less the insulator's, and that for electrons is the insulator's conduction edge less the channel's. By our own rule, the glass's valence edge passes over one filled level for every 20 anions, which in oxides usually puts it 0.2 to 0.7 eV under the highest, and with nitrogen can put it further. Its conduction edge passes over up to as many empty levels that are spread over fewer than ten atoms.", "notes_on_the_results": {"caveats": ["Half or more of this design's stacks partly crystallised, so its mean barriers aren't those of a wholly amorphous insulator."], "why_null": "Most of this design's stacks have no gap, so charge can cross their interfaces and pin the line-up. The mean barriers are left null, as are those of each stack with no gap."}, "run_times": ["r²SCAN and HSE06 on the channel in our DFT code, 2 runs (3 to 12 atoms): 22 to 28 s each on 16 vCPUs (AMD EPYC, Intel Xeon).", "melt, quench and vibrations of the glass with PET-MAD, 6 runs (100 atoms): 1,282 to 2,159 s each on 4 vCPUs (AMD EPYC).", "r²SCAN relaxation of the glass in our DFT code, 6 runs (100 atoms): 199 to 1,052 s each on 16 vCPUs (AMD EPYC, Intel Xeon).", "levels of the glass in our DFT code, once with HSE06 and twice with dielectric-dependent PBE0, 6 runs (100 atoms): 358 to 987 s each on 16 vCPUs (AMD EPYC, Intel Xeon).", "melt and quench of the film with PET-MAD, 16 runs (119 atoms): 1,651 to 2,405 s each on 4 vCPUs (AMD EPYC).", "relaxation of the sheet on the film with PET-MAD and D3, 16 runs (155 atoms): 292 to 1,172 s each on 4 vCPUs (AMD EPYC).", "r²SCAN+rVV10 relaxation of the stack in our DFT code, 16 runs (155 atoms): 101 to 219 s each on 16 vCPUs (AMD EPYC, Intel Xeon)."]}